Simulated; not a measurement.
{"formula": "BiF5", "space_group": "I4/m", "property": "electric field gradients and quadrupole couplings", "method": {"name": "r²SCAN+rVV10", "program": "dft", "known_error": "In our tests on 74 crystals, 83 quadrupole couplings of various elements lay typically 10% from the measured ones, and within 25% four times in five, though small ones can be far off."}, "notes": ["The gradients are for atoms at rest. Vzz is the tensor's principal value of largest size. A coupling is the size of eQVzz/h, for the isotope's tabulated quadrupole moment Q (Stone, IAEA, INDC(NDS)-0833, 2021, and for Bi arXiv:2503.19488). A site's number counts its element's sites in the structure's order. The gradients are calculated with harder PAW data than usual, which can change the gradients at elements other than Bi by about a tenth.", "Spin–orbit coupling is left out, which can move the gradients at and beside Bi. In our tests it moved some heavy elements' by next to nothing, and Bi's in Bi₂Se₃ by over half.", "The remaining notes are on the crystal's structure and ground state.", "The gap of a halide in r²SCAN+rVV10 is typically 25 to 35% too narrow, by our tests."], "caution": "The crystal's structure or ground state is in some doubt; see the notes after the results.", "values": {"sites": {"Bi": {"Vzz_1e21_V_per_m2": 67.6, "asymmetry": 0.0, "Vzz_axis": "along c (towards a neighbouring F)", "isotope": "209Bi", "quadrupole_coupling_size_MHz": 690, "highest_NQR_line_MHz": 115}, "F1": {"Vzz_1e21_V_per_m2": 19.1, "asymmetry": 0.0}, "F2": {"Vzz_1e21_V_per_m2": 22.0, "asymmetry": 0.06}}}, "structure": {"cell": {"a": 6.29, "c": 4.26}, "sites": [["Bi", "2a", 0, 0, 0], ["F", "2b", 0, 0, 0.5], ["F", "8h", 0.1019, 0.2954, 0]], "relaxed_in": "r²SCAN+rVV10", "starting_structure": "a measured one from the Crystallography Open Database"}, "ground_state": {"method": "r²SCAN+rVV10", "program": "dft", "energy_above_hull_meV_per_atom": 0, "magnetic_order": "none"}, "notes_on_the_results": {"notes": ["By Löwdin's projections, Bi's p orbital along the axis of Vzz holds 0.44 electrons, and the two across it 0.45 each on average. These counts move charge from anions to cations, so they compare only between sites with like neighbours, and to about 0.03 electron. So small an imbalance says little about the gradient.", "The remaining notes are on the crystal's structure and ground state.", "Its volume ends 8% smaller than in the measured structure from which it began. The calculation leaves out thermal and zero-point expansion.", "Learned potentials relaxed some other structures of this formula and put them higher, and DFT didn't calculate them, so one may still be lower."]}, "run_times": {"this_property": ["r²SCAN+rVV10 single point with electric field gradients (6 atoms, 500 k-points, 800 eV cutoff): 13 s on 4 vCPUs (AMD EPYC).", "r²SCAN+rVV10 single point (6 atoms, 500 k-points): 11 s on 4 vCPUs (Intel Xeon).", "Together these used 96 vCPU-seconds."]}}